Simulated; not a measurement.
{"formula": "CH3NH3AsO2·H2O", "space_group": "P2_1", "property": "band gap", "method": {"name": "HSE06, without phonons or spin–orbit coupling, but for the values that name the coupling", "program": "dft"}, "notes": ["HSE06's band edges were sought on its k-mesh, at points where the ground state's bands lie at or near their edges, and where its own levels pointed to a narrower gap. So a place that symmetry doesn't fix is usually taken from those bands, and is only rough.", "Coordinates of k are in the reciprocal axes of the conventional cell."], "structure": {"cell": {"a": 5.411, "b": 4.652, "c": 10.226, "beta": 94.47}, "sites": [["C", "2a", 0.0411, 0, 0.1603], ["H", "2a", 0.1102, 1.0002, 0.3623], ["H", "2a", 0.1212, 0.4986, 0.9097], ["H", "2a", 0.149, 0.1939, 0.1462], ["H", "2a", 0.1491, 0.6806, 0.6899], ["H", "2a", 0.1453, 0.3096, 0.6904], ["H", "2a", 0.1549, 0.8116, 0.145], ["H", "2a", 0.4206, 0.0025, 0.85], ["H", "2a", 0.4989, 0.8283, 0.9804], ["As", "2a", 0.4371, 0.4883, 0.395], ["O", "2a", 0.3004, 0.9944, 0.6877], ["O", "2a", 0.4349, 0.1094, 0.4431], ["O", "2a", 0.4859, 0.5156, 0.0635], ["N", "2a", 0.0415, 0.4964, 0.7048]], "relaxed_in": "r²SCAN+rVV10", "starting_structure": "a measured one from the Crystallography Open Database"}, "values": {"band_gap_eV": 5.15, "gap_type": "indirect", "valence_top_at": "zone-boundary point k = (0.5, 0, 0)", "conduction_bottom_at": "near k = (0.16, 0, 0.21)", "least_direct_gap_eV": 5.33, "least_direct_gap_at": "near k = (0.37, 0, 0.12)", "band_gap_with_spin_orbit_eV": 5.13}, "ground_state": {"method": "r²SCAN+rVV10", "program": "dft", "energy_above_hull_meV_per_atom": 66, "band_gap_eV": 4.23, "magnetic_order": "none"}, "notes_on_the_results": {"notes": ["The gap with spin–orbit coupling is HSE06's, less the 0.02 eV that the coupling takes from the gap in r²SCAN on this structure."], "on_the_method": {"known_error": "In our tests on crystals other than halides to which it gave 4 to 6 eV, HSE06 missed 14 measured band gaps by 0.4 eV on average, nearly always too narrow, and 28 edges of absorption by as much, either way."}}, "run_times": {"this_property": ["HSE06 single point with band energies (28 atoms, 24 k-points, bands at 8 k-points): 32 s on 16 vCPUs (AMD EPYC).", "r²SCAN single point (28 atoms, 40 k-points): 12 s on 4 vCPUs (AMD EPYC).", "r²SCAN single point (28 atoms, 168 k-points): 11 s on 16 vCPUs (AMD EPYC).", "r²SCAN single point with band energies, 3 runs (28 atoms, 40 k-points): from 8 s (bands at 33 k-points) to 13 s (bands at 85 k-points) on 16 vCPUs (AMD EPYC), summing to 33 s.", "r²SCAN+SOC single point with band energies (28 atoms, 40 k-points, with a search for the band edges over many further k-points): 41 s on 16 vCPUs (AMD EPYC).", "Together these used 32 vCPU-minutes.", "Of these, the runs added for a study of the band edges with spin–orbit coupling (methods run: r²SCAN, r²SCAN+SOC) used 23 vCPU-minutes.", "A calculation may also rest on runs that weren't added for it."]}}